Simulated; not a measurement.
{"formula": "Sr2YZrO6", "space_group": "P2_1/c", "property": "orbital make-up of the electronic states", "method": {"name": "r²SCAN, with Löwdin's projections of the states", "program": "our DFT code", "known_error": "In our tests on 61 crystals, our DFT code and VASP agreed within 0.05 eV on a centre and 1 point on a share nine times in ten, but another choice of orbitals often changes a share by 10 to 60% of itself, and typically moves a centre by 0.1 eV, or by 0.3 for an early metal's d and 0.7 for a metal's p."}, "notes": ["Our DFT code projects the states on free atoms' orbitals, made orthogonal by Löwdin's method, and our own script averages over energy, so counts and shares are approximate.", "A shell's centre is the mean energy of the middle 80% of its filled states, over all its element's atoms, and its marks are the means around their 10% and 90% points. Its count includes its share of the bonds, so a formally empty shell has one too.", "What a shell has below the lowest energy that is counted, as in the 2s bands of N, O and F, is left out, so its count can be short.", "Energies are from the Fermi level, and states are counted down to −12 eV. A shell may have gaps between its marks, so its centre is a mean and needn't be a level. Weight in a distant band can pull a mark far out, and the centre too.", "Densities of states are of both spins, and are converged to about 5%, except beside narrow peaks and in dips. Those at the Fermi level are averaged over about 0.1 eV, so beside a steep edge they take in its tail.", "The rest of the states lies in shells that aren't named, such as most elements' outer s, or in no orbital, as between the atoms. Most metals' empty p shells aren't projected on, so their neighbours' counts and shares take in part of that weight.", "The empty d shell of Sr is projected on for the shares, and not for the counts.", "The d shells of Sr and Y are wide enough to take in part of the neighbours' states, so their weight in the filled states and at the Fermi level can be too high.", "The remaining notes are on the crystal's structure and ground state.", "r²SCAN can give a metal moments that are too large, or that the real one lacks, and can choose the wrong order."], "caution": "The crystal's structure or ground state is in some doubt; see the notes after the results.", "values": {"filled_shells": {"Y 4d": {"electrons_per_atom": 1.2, "centre_eV": -1.98, "lower_mark_eV": -2.9, "upper_mark_eV": -0.8}, "Zr 4d": {"electrons_per_atom": 1.8, "centre_eV": -2.41, "lower_mark_eV": -3.0, "upper_mark_eV": -1.5}, "O 2p": {"electrons_per_atom": 5.0, "centre_eV": -1.35, "lower_mark_eV": -2.7, "upper_mark_eV": -0.3}}, "states_at_the_fermi_level_per_eV_per_atom": 0.66, "mean_states_per_eV_per_atom_in_ranges_from_the_fermi_level": {"−1.5 to 0 eV": 1.25, "−0.3 to 0 eV": 0.97, "0 to 0.3 eV": 0.33, "0 to 1.5 eV": 0.067}, "shares_at_the_fermi_level_percent": {"O 2p": 95, "Sr 4d": 2, "Y 4d": 1, "the rest": 2}, "states_at_the_fermi_level_per_eV_per_atom_of_its_element": {"Sr 4d": 0.061, "Y 4d": 0.037, "Zr 4d": 0.022, "O 2p": 1.04}}, "structure": {"cell": {"a": 5.877, "b": 6.015, "c": 10.232, "beta": 125.09}, "sites": [["Sr", "4e", 0.2622, 0.0441, 0.7482], ["Y", "2a", 0, 0, 0], ["Zr", "2d", 0.5, 0, 0.5], ["O", "4e", 0.1642, 0.0343, 0.2593], ["O", "4e", 0.2645, 0.7012, 0.0482], ["O", "4e", 0.3548, 0.2195, 0.0534]], "relaxed_in": "r²SCAN", "starting_structure": "a calculated one from the Alexandria database"}, "ground_state": {"method": "r²SCAN", "program": "our DFT code", "energy_above_hull_meV_per_atom": 108, "magnetic_order": "ferromagnetic"}, "notes_on_the_results": {"notes": ["Within 1.5 eV of the Fermi level the density of states, per eV and atom and averaged over about 0.1 eV, is highest (1.70) at −0.40 eV. It stays above half of that from −2.98 to −0.12 eV, which reaches beyond those 1.5 eV. Within 1.5 eV of the Fermi level it is lowest (0.000) at the upper end of that range.", "The remaining notes are on the crystal's structure and ground state.", "The crystal's carriers and moments are those of holes in its anions' p bands. A functional without exact exchange spreads such holes too far, and so can a hybrid on the same symmetric structure. A real crystal would probably trap them, on single anions or in bonds between two, and not be a magnetic metal."]}, "run_times": {"this_property": ["Our DFT code, r²SCAN single point with density of states, 2 runs (20 atoms, 180 k-points, 968-point k-mesh for the density of states, spin-polarised): 2.4 to 3.0 min each on 16 vCPUs.", "Of these, the runs added for the analysis of the shells (methods run: r²SCAN) used 47 vCPU-minutes.", "Of these, the runs added for the analysis of the Fermi level (methods run: r²SCAN) used 38 vCPU-minutes.", "A calculation may also rest on runs that weren't added for it."]}}